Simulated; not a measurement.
{"formula": "BaNbS3", "space_group": "P6_3/mmc", "property": "electric field gradients and quadrupole couplings", "method": {"name": "r²SCAN", "program": "dft", "known_error": "In our tests on 74 crystals, 83 quadrupole couplings of various elements lay typically 10% from the measured ones, and within 25% four times in five, though small ones can be far off."}, "notes": ["The gradients are for atoms at rest. Vzz is the tensor's principal value of largest size. A coupling is the size of eQVzz/h, for the isotope's tabulated quadrupole moment Q (Stone, IAEA, INDC(NDS)-0833, 2021)."], "caution": "Some of these results are doubtful; see the notes after them.", "values": {"sites": {"Ba": {"Vzz_1e21_V_per_m2": 1.41, "asymmetry": 0.0, "isotope": "137Ba", "quadrupole_coupling_size_MHz": 8.03, "highest_NQR_line_MHz": 4.02}, "Nb": {"Vzz_1e21_V_per_m2": -13.0, "asymmetry": 0.0, "Vzz_axis": "along c", "isotope": "93Nb", "quadrupole_coupling_size_MHz": 101, "highest_NQR_line_MHz": 16.8}, "S": {"Vzz_1e21_V_per_m2": 0.5, "asymmetry": 0.29, "isotope": "33S", "quadrupole_coupling_size_MHz": 0.84, "highest_NQR_line_MHz": 0.426}}}, "structure": {"cell": {"a": 6.924, "c": 5.714}, "sites": [["Ba", "2c", "1/3", "2/3", 0.25], ["Nb", "2a", 0, 0, 0], ["S", "6h", 0.8297, 0.6594, 0.25]], "relaxed_in": "r²SCAN", "starting_structure": "a calculated one from the Materials Project"}, "ground_state": {"method": "r²SCAN", "program": "dft", "energy_above_hull_meV_per_atom": 18, "magnetic_order": "none"}, "notes_on_the_results": {"notes": ["By Löwdin's projections, Nb's d orbitals hold 3.87 electrons, and dxy + dx²−y² − (dxz + dyz)/2 − dz² is −0.49, with z along the axis of Vzz. These counts move charge from anions to cations, so they compare only between sites with like neighbours, and to about 0.03 electron. A positive imbalance makes Vzz more positive, but uneven p orbitals, which aren't counted, often outweigh it.", "At Ba and S, a coarser mesh of k-points may change the gradient by up to a quarter, or by 0.04 × 10²¹ V/m² where it is small."]}, "run_times": {"this_property": ["r²SCAN single point with electric field gradients (10 atoms, 2,160 k-points): 9 s on 16 vCPUs (AMD EPYC).", "r²SCAN single point with electric field gradients (10 atoms, 891 k-points): 14 s on 4 vCPUs (AMD EPYC).", "r²SCAN single point (10 atoms, 441 k-points): 18 s on 4 vCPUs (AMD EPYC).", "Together these used 4.5 vCPU-minutes."]}}